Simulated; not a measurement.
{"formula": "Ba3Pb2SbO9", "space_group": "P-1", "property": "relaxed structure and formation energy", "method": {"name": "r²SCAN", "program": "dft", "known_error": "On oxides and halides in our tests, it missed measured formation enthalpies by 0.07 eV per atom and volumes by 1% on average. Its competing phases and elements may have used any of our builds. Put on one zero, their energies agreed within 0.13 meV per atom in nine of ten, but about one magnetic run in fifty ended in another state."}, "notes": ["A learned potential took the relaxation's first steps, and DFT finished it. No distortion of lower symmetry was looked for, except any that an order of spins or orbitals brings, so the crystal may be unstable against one.", "The values with spin–orbit coupling rest on a further run, with no atom moved. All the others leave it out. In our tests on four compounds of Pb, formation energies lay 0.12 eV per atom below measured enthalpies on average without the coupling, and 0.03 below with it.", "The hull is built from a list of measured and predicted phases of these elements, in the same method. Most of those were relaxed by a learned potential and then loosely by DFT, which in a few left the potential's cell as it was.", "Without spin–orbit coupling, which lowers free atoms of Tl, Pb, Bi and Po, the cohesive energy is too high.", "The states at the Fermi level are averaged over about 0.1 eV.", "A label such as Ba1 counts that element's sites, in the structure's order.", "The formation energy is relative to bcc Ba, fcc Pb, rhombohedral Sb and O₂ molecules.", "Our list of phases has no other structure of this formula, so none was compared."], "caution": "Some of these results are doubtful; see the notes after them.", "structure": {"cell": {"a": 6.019, "b": 6.021, "c": 13.559, "alpha": 77.19, "beta": 77.28, "gamma": 90}, "sites": [["Ba", "2i", 0.085, 0.5838, 0.8312], ["Ba", "2i", 0.2499, 0.7507, 0.5], ["Ba", "2i", 0.4153, 0.9148, 0.1688], ["Pb", "1a", 0, 0, 0], ["Pb", "1e", 0.5, 0.5, 0], ["Pb", "2i", 0.3319, 0.332, 0.3361], ["Sb", "2i", 0.167, 0.1671, 0.6659], ["O", "2i", 0.0401, 0.5718, 0.3397], ["O", "2i", 0.0901, 0.0985, 0.8208], ["O", "2i", 0.0917, 0.0426, 0.334], ["O", "2i", 0.1983, 0.2929, 0.0024], ["O", "2i", 0.2451, 0.2362, 0.5089], ["O", "2i", 0.2952, 0.8017, 0.9977], ["O", "2i", 0.3768, 0.9085, 0.6661], ["O", "2i", 0.4159, 0.4239, 0.1683], ["O", "2i", 0.4281, 0.3796, 0.6605]], "relaxed_in": "r²SCAN", "before_relaxation": {"source": "a guess, made by putting other elements into another crystal's structure, and relaxing or resizing it with learned potentials", "space_group": "P-1", "cell": {"a": 6.025, "b": 6.036, "c": 13.486, "alpha": 77.39, "beta": 77.27, "gamma": 89.72}, "sites": [["Ba", "2i", 0.0856, 0.5844, 0.8314], ["Ba", "2i", 0.251, 0.7521, 0.4997], ["Ba", "2i", 0.4127, 0.9121, 0.1701], ["Pb", "1a", 0, 0, 0], ["Pb", "1e", 0.5, 0.5, 0], ["Pb", "2i", 0.3313, 0.3318, 0.3364], ["Sb", "2i", 0.1668, 0.1674, 0.6662], ["O", "2i", 0.0384, 0.5707, 0.3531], ["O", "2i", 0.0644, 0.1171, 0.8213], ["O", "2i", 0.0866, 0.0451, 0.3369], ["O", "2i", 0.203, 0.2908, 0.0005], ["O", "2i", 0.272, 0.2163, 0.5091], ["O", "2i", 0.2972, 0.8027, 0.9849], ["O", "2i", 0.3746, 0.9063, 0.6802], ["O", "2i", 0.3931, 0.4405, 0.1684], ["O", "2i", 0.4228, 0.3817, 0.6642]]}}, "values": {"formation_energy_eV_per_atom": -2.092, "energy_above_hull_meV_per_atom": 0, "cohesive_energy_eV_per_atom": 4.75, "band_gap_eV": 0.0, "states_at_fermi_level_per_eV_per_atom": 0.08, "unenhanced_sommerfeld_coefficient_mJ_per_K2_per_mol_of_atoms": 0.19, "density_g_per_cm3": 7.77, "volume_Å3_per_atom": 15.56, "magnetic_order": "none", "formation_energy_with_spin_orbit_eV_per_atom": -2.053, "band_gap_with_spin_orbit_eV": 0.0, "states_at_fermi_level_with_spin_orbit_per_eV_per_atom": 0.08, "dimensions_of_bonding": 3, "is_polar": false, "nearest_neighbours_Å": {"Sb–O": 2.0, "Pb–O": 2.14, "Ba–O": 2.76}, "neighbours": {"Ba1 and Ba3": "12 O at 2.76 to 3.36 Å [BaO₁₂ cuboctahedron]", "Ba2": "12 O at 2.83 to 3.17 Å [BaO₁₂ cuboctahedron]", "Pb1 and Pb2": "6 O at 2.14 to 2.31 Å [PbO₆ octahedron]", "Pb3": "6 O (1 at 2.16, 1 at 2.23 and 4 at 2.27 Å) [PbO₆ octahedron]", "Sb": "6 O (5 at 2.00 and 1 at 2.02 Å) [SbO₆ octahedron]", "O1, O2, O3, O5, O7 and O9": "1 Sb at 2.00 to 2.02 Å, 1 Pb at 2.23 to 2.31 Å (Sb–O–Pb 168 to 177°) and 4 Ba at 2.83 to 3.21 Å", "O4 and O6": "2 Pb at 2.14 to 2.19 Å (159° apart) and 4 Ba (2 at 2.76 to 2.80 and 2 at 3.32 to 3.36 Å)", "O8": "2 Pb at 2.16 and 2.17 Å (177° apart) and 4 Ba (1 at 2.96, 2 at 3.01 and 1 at 3.06 Å)"}, "shortest_distances_of_other_pairs_Å": {"Ba–Pb": 3.67, "Ba–Sb": 3.68}, "lowest_mixture_of_other_formulas": [{"formula": "Ba4Pb3SbO12", "space_group": "P2/m", "share_of_atoms": 0.8, "formation_energy_eV_per_atom": -2.056, "structure_is_by_analogy": true}, {"formula": "Ba4Sb2O9", "space_group": "P6_3/m", "share_of_atoms": 0.133, "formation_energy_eV_per_atom": -2.485, "structure_is_by_analogy": true}, {"formula": "BaSb2O6", "space_group": "P-31m", "share_of_atoms": 0.04, "formation_energy_eV_per_atom": -2.075, "structure_is_from": "the Materials Project"}, {"formula": "PbO", "space_group": "P4/nmm", "share_of_atoms": 0.027, "formation_energy_eV_per_atom": -1.248, "structure_is_from": "the Materials Project"}], "energy_above_that_mixture_meV_per_atom": 0}, "notes_on_the_results": {"notes": ["Through their 12 O, Ba1 and Ba3 each share faces with 6 Ba, 6 Pb and 2 Sb, and corners with 12 Ba. Through its 12 O, Ba2 shares faces with 6 Ba, 4 Pb and 4 Sb, and corners with 12 Ba. Through its 6 O, Pb1 shares faces with 8 Ba, and corners with 4 Pb (Pb–O–Pb 159°) and 2 Sb. Through its 6 O, Pb2 shares faces with 8 Ba, and corners with 6 Pb (Pb–O–Pb 159 to 177°). Through its 6 O, Pb3 shares faces with 8 Ba, and corners with 1 Pb (Pb–O–Pb 177°) and 5 Sb. Through its 6 O, Sb shares faces with 8 Ba, and corners with 6 Pb.", "No moments survive from a start with parallel spins.", "By the formula's charges, its Sb has a partly filled s shell, so in the real crystal those ions may split into two valences and open a gap. In our tests BaBiO₃, SrBiO₃ and BiO₂ were metals with one Bi site, but had gaps in lower forms with two."]}, "run_times": {"relaxation_and_ground_state": ["The learned potential PET-MAD, first guess at the structure, which DFT may not use (30 atoms): 15 s on 4 vCPUs (Intel Xeon).", "r²SCAN single point, 3 runs (30 atoms): from 23 s (50 k-points, light settings) to 32 s (50 k-points, spin-polarised, light settings) on 16 vCPUs (Intel Xeon), summing to 85 s.", "r²SCAN relaxation, 3 runs (30 atoms): from 99 s (96 k-points, 6 steps) to 3.2 min (96 k-points, 9 steps) on 16 vCPUs (Intel Xeon), summing to 7.3 min.", "r²SCAN single point with band energies (30 atoms, 120 k-points, bands at 248 k-points): 2.8 min on 16 vCPUs (Intel Xeon).", "r²SCAN single point with density of states (30 atoms, 50 k-points, 400-point k-mesh for the density of states): 84 s on 16 vCPUs (Intel Xeon).", "r²SCAN+SOC single point with density of states (30 atoms, 50 k-points, 400-point k-mesh for the density of states): 4.6 min on 16 vCPUs (Intel Xeon).", "Together these used 4.7 vCPU-hours."]}}